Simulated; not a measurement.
{"material": "HfSSe on WSSe", "family": "stacked monolayers of transition-metal dichalcogenides", "design": {"first": "WSSe", "second": "HfSSe"}, "what": "The band offsets of one monolayer on another. The barrier for an electron is the second sheet's conduction edge less the first's, and for a hole the first's valence edge less the second's. Where a sheet's two faces are of different elements, the one named last faces the other sheet. A polar sheet's free structure may be given either way up. No sheet's stability was tested. Structures are Cartesian, in Å.", "method": "Each free sheet is relaxed in r²SCAN+rVV10 within its structure type, after a rough relaxation in PBEsol. Its band edges against the vacuum are HSE06's, with r²SCAN's shift by spin–orbit coupling. A slightly strained common cell, relaxed in r²SCAN+rVV10, adds the dipole that joining makes. It stands for a twisted or incommensurate stack, on which the spacing and binding depend. The sheets' mixing of states and screening of each other are left out, as are excitons, and an alloy is one ordered cell. All is in VASP, without spin polarisation.", "check_against_measurements": {"summary": "Five measured barriers for electrons, all between dichalcogenides of Mo, W or Pt, were missed by 0.07 eV on average, and the difference between two that share a sheet by 0.13 eV, against 0.29 for predicting no change. Three are differences of excitons' energies that neglect their binding, so are probably too small (Baranowski 2017, Catanzaro 2023, Zhao 2024), one is converted from a valence offset (Li 2021, with Goryca 2019's gaps), and the only one from tunnelling spectra was missed by 0.26 eV (Zhang 2025). No polar sheet, no sheet of Zr, Hf or Pd, and no gap or binding energy was checked.", "properties": {"barrier for electrons": {"bar": "missed, with only five measured junctions and four independent changes, where it asks for six of each (their error in a change was 0.13 eV, against 0.29 for predicting none)", "least_change_taken_as_resolved": "0.3 eV"}}, "failed": {"barrier for holes": "an error in a change of 1.12 eV, against a bar of 0.35 and 1.07 for predicting no change, mostly through three doubtful measurements among nine"}}, "first": {"name": "WSSe", "formula": "WSeS", "structure_type": "trigonal prisms, like MoS₂", "edges_against_the_facing_vacuum_eV": {"r2SCAN": {"valence": -5.272, "conduction": -3.432}, "HSE06": {"valence": -5.459, "conduction": -3.272}, "HSE06_with_spin_orbit_shift": {"valence": -5.229, "conduction": -3.325}}, "edges_in_this_cell's_zone": ["K", "K"], "gap_eV": 1.904, "least_direct_gap_eV": 1.904, "vacuum_rise_from_far_to_facing_side_eV": -0.709, "before_relaxing": {"symbols": ["S", "W", "Se"], "cell": [[3.1702, 0.0, 0.0], [-1.5851, 2.745474, 0.0], [0.0, 0.0, 17.387262]], "positions": [[0.0, 1.830316, 7.0], [0.0, 0.0, 8.583144], [0.0, 1.830316, 10.387262]]}, "relaxed": {"symbols": ["S", "W", "Se"], "cell": [[3.237731, 0.0, 0.0], [-1.618866, 2.803957, 0.0], [0.0, 0.0, 17.230382]], "positions": [[-0.0, 1.869305, 7.0], [-0.0, 0.0, 8.529773], [-0.0, 1.869305, 10.230382]]}}, "second": {"name": "HfSSe", "formula": "HfSeS", "structure_type": "octahedra, like CdI₂", "edges_against_the_facing_vacuum_eV": {"r2SCAN": {"valence": -6.143, "conduction": -4.984}, "HSE06": {"valence": -6.394, "conduction": -4.838}, "HSE06_with_spin_orbit_shift": {"valence": -6.246, "conduction": -4.835}}, "edges_in_this_cell's_zone": ["Γ", "M"], "gap_eV": 1.411, "least_direct_gap_eV": 2.289, "vacuum_rise_from_far_to_facing_side_eV": 0.069, "before_relaxing": {"symbols": ["S", "Hf", "Se"], "cell": [[3.6465, 0.0, 0.0], [-1.82325, 3.157962, 0.0], [0.0, 0.0, 17.129279]], "positions": [[-0.0, 2.105308, 7.0], [0.0, 0.0, 8.438812], [1.82325, 1.052654, 10.129279]]}, "relaxed": {"symbols": ["S", "Hf", "Se"], "cell": [[3.689182, 0.0, 0.0], [-1.844591, 3.194925, 0.0], [0.0, 0.0, 16.992775]], "positions": [[-0.0, 2.12995, 7.0], [-0.0, 0.0, 8.385896], [1.844591, 1.064975, 9.992775]]}}, "alignment": "type II, with electrons in HfSSe and holes in WSSe, 0.47 eV apart", "barriers_from_first_into_second_eV": {"electron": -1.437, "hole": 0.944}, "stack": {"principal_strains": [[-0.0066, -0.0066], [0.0067, 0.0067]], "spacing_A": 3.522, "rigid_binding_meV_per_A2": 15.87, "rise_of_second_sheet_by_the_dipole_eV": 0.073, "before_relaxing": {"symbols": ["S", "W", "Se", "S", "W", "Se", "S", "W", "Se", "S", "W", "Se", "S", "Hf", "Se", "S", "Hf", "Se", "S", "Hf", "Se"], "cell": [[6.432799, 0.0, 0.0], [-3.2164, 5.570967, 0.0], [0.0, 0.0, 23.499157]], "positions": [[0.0, 1.856989, 7.0], [0.0, 0.0, 8.529773], [0.0, 1.856989, 10.230382], [-1.6082, 4.642473, 7.0], [-1.6082, 2.785483, 8.529773], [-1.6082, 4.642473, 10.230382], [3.2164, 1.856989, 7.0], [3.216399, 0.0, 8.529773], [3.2164, 1.856989, 10.230382], [1.6082, 4.642473, 7.0], [1.6082, 2.785483, 8.529773], [1.6082, 4.642473, 10.230382], [1.382133, 2.026989, 16.499157], [0.31, 3.883978, 15.113261], [-0.762133, 2.026989, 13.506382], [4.598532, 0.17, 16.499157], [3.526399, 2.026989, 15.113261], [2.454266, 0.17, 13.506382], [-1.834266, 3.883978, 16.499157], [0.31, 0.17, 15.113261], [2.454266, 3.883978, 13.506382]]}, "relaxed": {"symbols": ["S", "W", "Se", "S", "W", "Se", "S", "W", "Se", "S", "W", "Se", "S", "Hf", "Se", "S", "Hf", "Se", "S", "Hf", "Se"], "cell": [[6.432799, 0.0, 0.0], [-3.2164, 5.570967, 0.0], [0.0, 0.0, 23.741728]], "positions": [[0.000857, 1.856921, 7.0], [0.000215, -0.000798, 8.537187], [0.005028, 1.856401, 10.242137], [-1.608111, 4.641985, 7.000512], [4.825116, 2.784696, 8.537718], [-1.609746, 4.638834, 10.248617], [3.216845, 1.857014, 7.000549], [3.215037, 0.000653, 8.538196], [3.217881, 1.857842, 10.250725], [1.607817, 4.643057, 7.000274], [1.609883, 2.786479, 8.537201], [1.604521, 4.645933, 10.246121], [1.380795, 2.026385, 16.741118], [0.309867, 3.884131, 15.366683], [-0.766519, 2.028444, 13.772474], [4.597503, 0.168753, 16.741401], [3.526641, 2.026969, 15.369917], [2.455769, 0.171429, 13.766727], [-1.834857, 3.884823, 16.741728], [0.310177, 0.169673, 15.365544], [2.456474, 3.88209, 13.768835]]}}, "run_times": ["r²SCAN+rVV10 relaxation of a free sheet in VASP, on 10×10 k-points (3 atoms): 328 s on 16 vCPUs (Intel Xeon).", "r²SCAN and HSE06 bands of a free sheet in VASP, on 18×18 k-points (3 atoms): 591 s on 16 vCPUs (AMD EPYC).", "r²SCAN bands of a free sheet with spin–orbit coupling in VASP, on 36×36 k-points (3 atoms): 524 s on 16 vCPUs (AMD EPYC).", "r²SCAN+rVV10 relaxation of a free sheet in VASP, on 9×9 k-points (3 atoms): 1,118 s on 16 vCPUs (AMD EPYC).", "r²SCAN and HSE06 bands of a free sheet in VASP, on 12×12 k-points (3 atoms): 145 s on 16 vCPUs (Intel Xeon).", "r²SCAN bands of a free sheet with spin–orbit coupling in VASP, on 24×24 k-points (3 atoms): 318 s on 16 vCPUs (Intel Xeon).", "r²SCAN+rVV10 search for the stack's spacing in VASP, on 4×4 k-points (21 atoms): 576 s on 16 vCPUs (Intel Xeon).", "r²SCAN+rVV10 relaxation of the stack in VASP, on 4×4 k-points (21 atoms): 749 s on 16 vCPUs (AMD EPYC).", "r²SCAN+rVV10 energy and dipole of the stack in VASP, on 4×4 k-points (21 atoms): 477 s on 16 vCPUs (AMD EPYC).", "r²SCAN+rVV10 energy and dipole of the stack's lower sheet in VASP, on 4×4 k-points (12 atoms): 272 s on 16 vCPUs (AMD EPYC).", "r²SCAN+rVV10 energy and dipole of the stack's upper sheet in VASP, on 4×4 k-points (9 atoms): 349 s on 16 vCPUs (Intel Xeon)."]}